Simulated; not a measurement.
{"formula": "Sr4GaSb4", "space_group": "P4_2/nmc", "property": "orbital make-up of the electronic states", "method": {"name": "r²SCAN+rVV10, with Löwdin's projections of the states", "program": "our DFT code", "known_error": "In our tests on 61 crystals, our DFT code and VASP agreed within 0.05 eV on a centre and 1 point on a share nine times in ten, but another choice of orbitals often changes a share by 10 to 60% of itself, and typically moves a centre by 0.1 eV, or by 0.3 for an early metal's d and 0.7 for a metal's p."}, "notes": ["Our DFT code projects the states on free atoms' orbitals, made orthogonal by Löwdin's method, and our own script averages over energy, so counts and shares are approximate.", "A shell's centre is the mean energy of the middle 80% of its filled states, over all its element's atoms, and its marks are the means around their 10% and 90% points. Its count includes its share of the bonds, so a formally empty shell has one too.", "Energies are from the Fermi level, and states are counted down to −17 eV. A shell may have gaps between its marks, so its centre is a mean and needn't be a level. Weight in a distant band can pull a mark far out, and the centre too.", "Densities of states are of both spins, and are converged to about 5%, except beside narrow peaks and in dips. Those at the Fermi level are averaged over about 0.1 eV, so beside a steep edge they take in its tail.", "The rest of the states lies in shells that aren't named, such as most elements' outer s, or in no orbital, as between the atoms. Most metals' empty p shells aren't projected on, so their neighbours' counts and shares take in part of that weight.", "The empty d shell of Sr is projected on for the shares, and not for the counts.", "The d shell of Sr is wide enough to take in part of the neighbours' states, so its weight at the Fermi level can be too high.", "These states are calculated without spin–orbit coupling, which would split Sb 5p."], "structure": {"origin_choice": 2, "cell": {"a": 9.503, "c": 6.862}, "sites": [["Sr", "8g", 0.25, 0.0129, 0.5497], ["Ga", "2a", 0.75, 0.25, 0.75], ["Sb", "8g", 0.25, 0.5123, 0.0375]], "relaxed_in": "r²SCAN+rVV10", "starting_structure": "a calculated one from the Alexandria database"}, "values": {"filled_shells": {"Ga 4s": {"electrons_per_atom": 1.2, "centre_eV": -6.97, "lower_mark_eV": -9.7, "upper_mark_eV": -5.0}, "Ga 4p": {"electrons_per_atom": 2.2, "centre_eV": null, "lower_mark_eV": null, "upper_mark_eV": -1.6}, "Sb 5s": {"electrons_per_atom": 1.7, "centre_eV": -8.34, "lower_mark_eV": -9.5, "upper_mark_eV": -5.8}, "Sb 5p": {"electrons_per_atom": 4.4, "centre_eV": -1.26, "lower_mark_eV": -3.0, "upper_mark_eV": -0.3}}, "states_at_the_fermi_level_per_eV_per_atom": 0.47, "mean_states_per_eV_per_atom_in_ranges_from_the_fermi_level": {"−1.5 to 0 eV": 0.95, "−0.3 to 0 eV": 0.61, "0 to 0.3 eV": 0.32, "0 to 1.5 eV": 0.13}, "shares_at_the_fermi_level_percent": {"Sb 5p": 81, "Sr 4d": 16, "the rest": 2}, "states_at_the_fermi_level_per_eV_per_atom_of_its_element": {"Sr 4d": 0.17, "Ga 4s": 0.002, "Ga 4p": 0.011, "Sb 5s": 0.005, "Sb 5p": 0.86}}, "ground_state": {"method": "r²SCAN+rVV10", "program": "our DFT code", "energy_above_hull_meV_per_atom": 44, "magnetic_order": "none"}, "notes_on_the_results": {"notes": ["Part of Ga 4p lies far down, among the s bands, which pull its lower mark down to −8.4 eV, and can pull its centre too, which comes out at −4.03 eV, so neither is given as a value.", "Within 1.5 eV of the Fermi level the density of states, per eV and atom and averaged over about 0.1 eV, is highest (1.50) at −0.50 eV. It stays above half of that from −1.03 to −0.23 eV. Within 1.5 eV of the Fermi level it is lowest (0.005) at +0.60 eV."]}, "run_times": {"this_property": ["Our DFT code, r²SCAN+rVV10 single point with density of states, 2 runs (18 atoms, 80 k-points, 490-point k-mesh for the density of states): 43 to 46 s each on 16 vCPUs (AMD EPYC).", "Of these, the runs added for the analysis of the shells (methods run: r²SCAN+rVV10) used 12 vCPU-minutes.", "Of these, the runs added for the analysis of the Fermi level (methods run: r²SCAN+rVV10) used 11 vCPU-minutes.", "A calculation may also rest on runs that weren't added for it."]}}